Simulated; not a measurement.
{"formula": "LaY3O6", "space_group": "Ia-3", "property": "barrier to an ion's migration", "of": {"ion": "La", "charge": 3, "mechanism": "interstitial", "path": "the easiest"}, "method": {"name": "r²SCAN in a supercell, on paths from nudged elastic bands in the learned potential PET-MAD", "program": "The DFT code, with UPET 0.3.1 and ASE 3.30 for the paths", "known_error": "For insulators' own interstitials we have compared only four barriers with measurements, and plain r²SCAN was 0.2 to 0.4 eV too low for F in three fluorites, and 0.06 for Ag in AgBr; the highest of those barriers is about 1.0 eV."}, "notes": ["The barrier is the least energy, above the lowest form of one isolated interstitial, at which the hops that were found join into an endless path. The energy to make the interstitial, its binding to other defects, and zero-point motion are left out.", "The potential's own values and the hops' lengths come from structures that the learned potential PET-MAD relaxed and DFT didn't. The potential was trained on r²SCAN, and has no notion of charge.", "Within one search, any second potential only recalculates the energies, with no atom moved, and its figures aren't given here.", "Fixed settings of the search for hops, unless a run says otherwise: BFGS relaxes the defect's forms to 0.015 eV/Å or for 150 steps, whichever comes first. A band starts with 5 to 9 images between its ends, and has springs of 1 eV/Å² and the improved tangent. FIRE moves it to 0.3 eV/Å or for 25 steps, and then, with its top image climbing and looser limits for the others, to 0.04 eV/Å or for 80 steps. A band that passes a resting place is split there. A top image that hasn't settled is then moved on its own, by BFGS. A hop is given up if its ends relax to other places, if over 0.12 eV/Å is left on its top image, or if an atom jumps over 2.2 Å between images. In a larger cell BFGS relaxes each form and saddle to 0.01 eV/Å or for 110 steps, with a saddle kept from moving along its band. Any band still running 120 minutes into the search is stopped, and so is any relaxation at 180 minutes.", "Fixed settings of DFT's correction of a hop: it takes up to 10 quasi-Newton steps, which start from the potential's force constants and move no atom over 0.2 Å. They end once the next is predicted to change the energy by under 0.02 eV, or 0.06 after the last that is allowed, and that change is added. A saddle whose first forces reach 0.15 eV/Å (rms) is also tested by a step off it, if any step is left.", "The remaining notes are on the crystal's structure and ground state.", "The gap in r²SCAN is typically 20 to 30% too narrow, by our tests."], "caution": "Some of these results are doubtful; see the notes after them.", "structure": {"cell": {"a": 10.801}, "sites": [["La", "8a", 0, 0, 0], ["Y", "24d", 0.2787, 0, 0.25], ["O", "48e", 0.1046, 0.1466, 0.6312]], "relaxed_in": "r²SCAN", "starting_structure": "an ordered model of a disordered alloy, made by putting other elements into a structure from the Materials Project or the Crystallography Open Database and relaxing it with the learned potential PET-OMat"}, "values": {"barrier_eV": 1.04, "path_crosses_the_crystal": "along ⟨111⟩, or along a like direction in a separate row", "hops_calculated_in_DFT": [{"between": "form A and form B", "atoms_move_by_Å": [3.08, 1.59], "saddle_above_the_lowest_form_eV": 1.04}], "neighbours_of_the_ion_that_moves_farthest": {"at_the_limiting_saddle": "3 O at 2.23 Å and 3 Y at 2.83 Å", "nearest_other_atom_there": "O at 2.85 Å", "nearest_O_there_had_they_not_moved": "2.15 Å"}, "by_the_learned_potential_alone": {"barrier_without_size_correction_eV": null, "energies_along_the_limiting_hop_without_size_correction_eV": [0.0, 0.15, 0.28, 0.67, 0.87, 0.61, 0.49], "limiting_hop_bows_by_Å": 0.0}}, "ground_state": {"method": "r²SCAN", "program": "dft", "energy_above_hull_meV_per_atom": 26, "magnetic_order": "none"}, "notes_on_the_results": {"notes": ["The supercell has 80 atoms and repeats every 10.8 Å, with the crystal's lattice held. The interstitial is made by adding La³⁺, against a uniform background charge, so no polaron goes with it. A real interstitial may take a lower charge than that.", "As the potential relaxes it in this supercell, without DFT, the interstitial can rest in several forms. Form A is a pair of La atoms 3.17 Å apart, in place of one on a site of La. Form B, which is 0.50 eV higher, is at (0.25, 0.25, 0.25), with 6 O at 2.32 Å and 6 Y at 3.06 Å.", "The barrier isn't corrected for the strain between the defect and its periodic copies, which is often worth 0.1 eV. The potential's correction, from a cell of 320 atoms (18.7 Å), wasn't applied, since its energies, on structures that it relaxed and DFT didn't, shift there against each other by up to 0.21 eV, which is more than strain would explain, so the cell's size may matter more than usual. By a sum over point charges, the charge's interaction with its copies makes the barrier too low by about 0.9 eV divided by the static permittivity, which wasn't calculated.", "On the potential's interstitial and saddle, r²SCAN found forces of 0.13 eV/Å (rms). Relaxing them in r²SCAN moved atoms by up to 0.06 Å. That took 1 step for the interstitial and 1 step for the saddle.", "No barrier is given for all three directions, since the search in the learned potential failed to reach the saddle of a hop that may decide the barrier, and a second search, in PET-OMat, gave no sound path either.", "The potential's own barrier has no value, since the interstitial's forms shift against each other by 0.21 eV between supercells of 80 and 320 atoms. Taken as they stand, its energies give 0.87 eV in this supercell.", "The search follows a limited number of forms and hops, and can miss a lower path. Of 6 candidate hops, 3 were followed to a saddle, and 1 of those proved to be several hops in a row."]}, "run_times": {"this_property": ["The learned potential PET-MAD, relaxations and nudged elastic bands for an interstitial's hops (81 atoms, at least 3 paths, minima and saddles relaxed again with 321 atoms): 30 min on 16 vCPUs (Intel Xeon).", "The learned potential PET-MAD, finite-difference Hessian to precondition DFT's steps, 2 runs (81 atoms): 1.9 min each on 4 vCPUs (AMD EPYC).", "r²SCAN single point, 4 runs (81 atoms, 1 k-point, charged cell): 28 to 34 s each on 4 vCPUs (AMD EPYC), summing to 2.1 min.", "Together these used 8.5 vCPU-hours."]}}